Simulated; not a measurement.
{"formula": "RbBiF4", "space_group": "Pmmn", "property": "band gap", "method": {"name": "HSE06, without phonons or spin–orbit coupling, but for the values that name the coupling", "program": "dft", "known_error": "In our tests on 56 compounds of Tl, Pb or Bi, HSE06 without spin–orbit coupling missed the measured gap by 0.5 eV on average, and was usually too wide."}, "notes": ["HSE06's band edges were sought on its k-mesh, at points where the ground state's bands lie at or near their edges, and where its own levels pointed to a narrower gap. So a place that symmetry doesn't fix is usually taken from those bands, and is only rough.", "The change that spin–orbit coupling makes to the gap is from HSE06 made self-consistent with it.", "In our tests on 16 gaps under 4 eV, HSE06 with the coupling was 0.2 eV narrower than measured on average, and it can be 1 eV narrower in an ionic crystal.", "Coordinates of k are in the reciprocal axes of the conventional cell."], "caution": "The crystal's structure or ground state is in some doubt; see the notes after the results.", "structure": {"origin_choice": 2, "cell": {"a": 4.121, "b": 6.247, "c": 8.47}, "sites": [["Rb", "2a", 0.25, 0.25, 0.1236], ["Bi", "2a", 0.25, 0.25, 0.6235], ["F", "4e", 0.25, 0.0376, 0.8234], ["F", "4e", 0.25, 0.5423, 0.3967]], "relaxed_in": "r²SCAN", "starting_structure": "a calculated one from the Alexandria database"}, "values": {"band_gap_eV": 6.51, "gap_type": "indirect", "valence_top_at": "zone-boundary point k = (0.5, 0.5, 0)", "conduction_bottom_at": "near k = (0.46, 0, 0.5)", "least_direct_gap_eV": 6.63, "least_direct_gap_at": "near k = (0.44, 0.02, 0.5)", "band_gap_with_spin_orbit_eV": 5.74, "least_direct_gap_with_spin_orbit_eV": 5.86}, "ground_state": {"method": "r²SCAN", "program": "dft", "energy_above_hull_meV_per_atom": 19, "band_gap_eV": 5.61, "band_gap_with_spin_orbit_eV": 4.83, "magnetic_order": "none"}, "notes_on_the_results": {"notes": ["The remaining notes are on the crystal's structure and ground state.", "The crystal lies 19 meV per atom above another structure of this formula, one built by analogy with a form of RbCeF₄, in space group Pnma."]}, "run_times": {"this_property": ["HSE06 single point with band energies, 2 runs (12 atoms): 16 s (16 k-points, bands at 3 k-points) and 18 s (45 k-points, bands at 11 k-points) on 16 vCPUs (Intel Xeon).", "HSE06+SOC single point with band energies (12 atoms, 16 k-points, bands at 3 k-points): 1.8 min on 16 vCPUs (Intel Xeon).", "Together these used 37 vCPU-minutes."]}}